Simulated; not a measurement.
{"formula": "Sr2Pd5Ga4", "space_group": "Fmmm", "property": "electric field gradients and quadrupole couplings", "method": {"name": "r²SCAN", "program": "our DFT code", "known_error": "In our tests on 74 crystals, 83 quadrupole couplings of various elements lay typically 10% from the measured ones, and within 25% four times in five, though small ones can be far off."}, "notes": ["The gradients are for atoms at rest. Vzz is the tensor's principal value of largest size. A coupling is the size of eQVzz/h, for the isotope's tabulated quadrupole moment Q (Stone, IAEA, INDC(NDS)-0833, 2021). A site's number counts its element's sites in the structure's order."], "caution": "Some of these results are doubtful; see the notes after them.", "structure": {"cell": {"a": 5.756, "b": 9.923, "c": 15.191}, "sites": [["Sr", "8i", 0, 0, 0.3674], ["Pd", "4a", 0, 0, 0], ["Pd", "8e", 0.25, 0.25, 0], ["Pd", "8f", 0.25, 0.25, 0.25], ["Ga", "16m", 0, 0.1613, 0.1281]], "relaxed_in": "r²SCAN", "starting_structure": "a calculated one from the Alexandria database"}, "values": {"sites": {"Sr": {"Vzz_1e21_V_per_m2": -3.81, "asymmetry": 0.74, "isotope": "87Sr", "quadrupole_coupling_size_MHz": 28.1, "highest_NQR_line_MHz": 4.47}, "Pd1": {"Vzz_1e21_V_per_m2": -3.68, "asymmetry": 0.47, "isotope": "105Pd", "quadrupole_coupling_size_MHz": 58.8, "highest_NQR_line_MHz": 17.0}, "Pd2": {"Vzz_1e21_V_per_m2": -6.41, "asymmetry": 0.28, "isotope": "105Pd", "quadrupole_coupling_size_MHz": 102, "highest_NQR_line_MHz": 30.2}, "Pd3": {"Vzz_1e21_V_per_m2": 6.84, "asymmetry": 0.77, "isotope": "105Pd", "quadrupole_coupling_size_MHz": 109, "highest_NQR_line_MHz": 30.0}, "Ga": {"Vzz_1e21_V_per_m2": -8.56, "asymmetry": 0.42, "Vzz_axis": "at 35° to its shortest bond (to Pd)", "isotope": "69Ga", "quadrupole_coupling_size_MHz": 35.4, "highest_NQR_line_MHz": 18.2}}}, "ground_state": {"method": "r²SCAN", "program": "our DFT code", "energy_above_hull_meV_per_atom": 31, "magnetic_order": "none"}, "notes_on_the_results": {"notes": ["By Löwdin's projections, Ga's p orbital along the axis of Vzz holds 0.84 electrons, and the two across it 0.69 each on average. These counts move charge from anions to cations, so they compare only between sites with like neighbours, and to about 0.03 electron. In our tests an imbalance of under 0.2 electron followed the gradient poorly.", "The gradient at Pd1, Pd2 and Pd3 is what is left of large parts that cancel. In our repeats of gradients over 0.3 × 10²¹ V/m² that passed our other checks, our DFT code's and VASP's sizes differed by over a quarter at 3 of 36 sites of Pd and 12 of 55 of Pt.", "At Sr, Pd1, Pd2 and Pd3, a coarser mesh of k-points may change the gradient by up to a quarter, or by 0.04 × 10²¹ V/m² where it is small."]}, "run_times": {"this_property": ["Our DFT code, r²SCAN single point with electric field gradients (11 atoms, 980 k-points): 20 s on 16 vCPUs (AMD EPYC).", "Our DFT code, r²SCAN single point with electric field gradients (11 atoms, 448 k-points): 44 s on 4 vCPUs (AMD EPYC).", "Our DFT code, r²SCAN single point (11 atoms, 448 k-points): 43 s on 4 vCPUs (AMD EPYC).", "Together these used 11 vCPU-minutes."]}}